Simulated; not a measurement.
{"material": "amorphous Sb₂₄S₅₉Te₁₇", "family": "selector and phase-change alloys", "design": {"base": "S", "second": "Sb", "second_percent": 24, "third": "Te", "third_percent": 17, "fourth": null, "fourth_percent": 0}, "nominal_atomic_percent": {"S": 59.0, "Sb": 24.0, "Te": 17.0}, "method": "One cell of this glass. A learned potential (a NEP) made a melt of about 100 atoms at 1400 K. The DFT code then cooled it on r²SCAN+rVV10's own forces, from 1200 to 300 K at 14 K/ps under 0.3 GPa, at Γ, with large-core PAW datasets, a cutoff of 300 eV, a smearing of 0.15 eV, steps of 7 fs and a loose convergence of the electrons. It then relaxed the atoms and the volume at 0 K, with its usual datasets. One cell's values scatter about the glass's. The load was chosen to bring six trial glasses near their measured densities when a learned potential cooled them. So fast a quench leaves more disorder than a real glass has, and the composition may really crystallise or unmix. The DFT code calculated the cells in r²SCAN+rVV10 at Γ, without spin. A cell counts as relaxed if no force is over 0.15 eV/Å. A learned potential proposes how the ions follow a strain or a field, and directions in which it slides are pinned. That can leave one cell's modulus a fifth too high. The moduli are Voigt's averages, an upper bound. Neighbours are counted within 0.4 Å of the sum of their covalent radii but not across four-membered rings, and their means are over the atoms. The mean bond length averages each kind of bond's median. The formation energy is from the elements' crystals, in the same build and at the same cutoff but on their own k-meshes, with no correction. The electrons' responses are plain r²SCAN's. ε∞ and the Born charges are by perturbation theory, on a shifted 2×2×2 mesh. The spectrum is the DFT code's, of independent electrons on a 2×2×2 mesh, with the empty bands raised by HSE06's shift. Tauc's line is fitted where α is 100,000 to 400,000 per cm. The index is at 1550 nm, from that spectrum alone. The index leaves out the defects' absorption, below the Tauc gap or under 0.25 eV in r²SCAN. From that cut up to the foot of the range of Tauc's fit, or to 0.2 eV above the cut if that is higher, ε₂ is capped by a curve of Tauc's form, (1 − cut/E)², which is scaled to meet the spectrum there, so that ε₂ falls to zero with no step. That shape is a choice. The cut, and the share of ε₂ that the cap keeps, are the whole glass's. A nearly gapless cell's index can be a fifth from the others'.", "check_against_measurements": "None of these values has been checked against measurements.", "atoms_in_the_cell": {"S": 59, "Sb": 24, "Te": 17}, "density_g_per_cm3": 3.937, "youngs_modulus_gpa": null, "mean_coordination": 2.24, "mean_bond_length_angstrom": 2.44, "formation_energy_ev_per_atom": -0.072, "static_dielectric_constant": 13.8, "refractive_index": 2.742, "tauc_gap_ev": null, "bulk_modulus_gpa": null, "shear_modulus_gpa": null, "electronic_dielectric_constant": 7.695, "hse06_gap_between_levels_at_gamma_ev": 1.77, "failures": [], "structure_relaxed_by_dft": {"cubic_cell_side_angstrom": 14.334, "positions_angstrom": {"S": [[5.101, 7.433, 11.391], [12.793, 2.577, 7.016], [9.091, 12.556, 8.922], [5.217, 2.22, 0.825], [1.904, 8.803, 7.473], [9.997, 4.368, 4.691], [4.156, 0.859, 6.725], [10.294, 12.534, 12.756], [5.108, 8.374, 6.154], [0.873, 1.538, 4.515], [0.367, 0.233, 1.382], [1.711, 3.59, 7.848], [10.017, 10.902, 1.303], [4.05, 11.144, 12.011], [11.051, 7.255, 6.697], [4.993, 8.579, 9.704], [8.174, 2.186, 2.359], [2.126, 2.471, 13.163], [1.864, 10.963, 0.9], [9.501, 9.835, 2.957], [1.338, 8.822, 12.08], [12.902, 4.322, 10.144], [1.965, 13.768, 10.366], [8.931, 3.782, 10.231], [3.677, 14.263, 2.921], [6.818, 0.494, 8.884], [6.573, 9.339, 0.114], [7.447, 6.216, 8.03], [11.21, 0.612, 9.624], [11.165, 3.586, 1.237], [1.293, 7.715, 1.486], [10.898, 5.413, 7.587], [4.137, 9.726, 3.14], [14.003, 4.557, 0.048], [5.119, 6.039, 0.387], [2.447, 12.801, 3.736], [1.525, 4.809, 3.512], [12.37, 12.388, 6.481], [10.103, 13.447, 3.959], [8.522, 9.254, 9.443], [12.855, 6.473, 3.523], [8.688, 1.657, 0.452], [5.251, 3.708, 9.264], [9.996, 14.166, 8.108], [8.063, 13.659, 3.894], [7.1, 7.091, 11.734], [0.611, 10.282, 4.58], [1.171, 12.098, 7.352], [7.536, 0.826, 5.22], [13.532, 11.694, 10.634], [7.108, 7.382, 3.285], [13.297, 8.078, 9.816], [7.987, 3.093, 13.468], [4.326, 11.732, 8.408], [10.625, 5.882, 12.757], [10.977, 9.494, 0.083], [11.174, 9.917, 4.197], [1.899, 5.591, 11.019], [12.718, 8.973, 1.02]], "Sb": [[7.004, 3.865, 7.528], [9.18, 4.425, 2.36], [2.677, 8.914, 14.138], [4.721, 7.377, 3.897], [13.804, 10.322, 6.771], [11.956, 5.826, 0.641], [10.205, 3.515, 12.33], [0.465, 13.161, 12.227], [13.799, 6.201, 11.417], [10.508, 6.747, 4.335], [0.112, 13.672, 3.661], [7.327, 7.165, 0.837], [2.068, 1.741, 2.355], [10.209, 11.647, 5.707], [9.38, 6.094, 9.547], [13.292, 9.553, 11.861], [2.216, 11.399, 9.629], [13.705, 4.741, 7.823], [1.766, 5.375, 1.013], [2.754, 10.613, 5.896], [4.526, 1.325, 9.109], [3.312, 5.48, 7.666], [5.864, 10.876, 10.301], [6.14, 13.75, 6.76]], "Te": [[10.488, 10.45, 8.929], [4.948, 4.417, 5.627], [4.537, 2.692, 12.939], [11.668, 14.045, 14.079], [6.987, 9.817, 5.963], [7.881, 9.36, 12.267], [13.854, 11.17, 0.502], [13.175, 1.116, 12.269], [1.87, 3.202, 10.78], [8.127, 13.423, 12.203], [5.08, 4.372, 2.101], [6.41, 13.204, 0.092], [5.961, 11.2, 3.691], [1.774, 7.034, 5.763], [13.604, 4.186, 4.067], [13.361, 0.864, 8.562], [4.452, 13.54, 12.589]]}}, "notes_on_the_results": {"why_null": "Values of tauc_gap_ev that aren't known to be sound are left out. Values of youngs_modulus_gpa, bulk_modulus_gpa and shear_modulus_gpa that aren't known to be sound are left out."}, "run_times": ["melt and quench on a learned NEP in LAMMPS, and an anneal on PET-MAD-S 1.6, of which only 4 hot melts are used here, 6 runs (100 atoms): 1,115 to 1,406 s each on 4 vCPUs (AMD EPYC).", "r²SCAN+rVV10 dynamics in the DFT code, for one of a quench's four stages, 16 runs (100 atoms): 239 to 351 s each on one H100.", "r²SCAN+rVV10 relaxation, 4 runs (100 atoms): 110 to 190 s each on 8 vCPUs (AMD EPYC, Intel Xeon).", "r²SCAN optical spectrum and HSE06 levels in the DFT code, 4 runs (100 atoms): 92 to 191 s each on 16 vCPUs (AMD EPYC, Intel Xeon).", "r²SCAN+rVV10 elastic constants in the DFT code, with the ions' moves proposed by the learned potential PET-MAD-S 1.6, 4 runs (100 atoms): 154 to 348 s each on 16 vCPUs (AMD EPYC, Intel Xeon).", "r²SCAN response to a field in the DFT code, 4 runs (100 atoms): 17 to 26 s each on one H100.", "r²SCAN+rVV10 force constants in the DFT code, along moves proposed by the learned potential PET-MAD-S 1.6, 4 runs (100 atoms): 117 to 207 s each on 16 vCPUs (AMD EPYC, Intel Xeon)."]}